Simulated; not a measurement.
{"formula": "SrLaAsSe", "space_group": "R3m", "property": "effective masses", "method": {"name": "r²SCAN+rVV10 without spin–orbit coupling or phonons, as the bare bands' conductivity masses, averaged over each edge's carriers at 300 K", "program": "The DFT code and BoltzTraP2 26.3.1", "known_error": "In our tests against HSE06 with spin–orbit coupling, r²SCAN's mean masses were 8% off for the electrons of 12 semiconductors and 13% off for the holes of nine, which were mostly too light."}, "notes": ["A carrier's mass is the harmonic mean over directions.", "The distance to the next band is the least at one k-point, among the states within 0.1 eV of the edge.", "Spin–orbit coupling splits a degenerate valence top, and can make the holes' density-of-states mass lighter.", "Coordinates of k are in the reciprocal axes of the conventional cell.", "The remaining notes are on the crystal's structure and ground state.", "The gap in r²SCAN+rVV10 is typically 20 to 30% too narrow, by our tests."], "values": {"electron_mass_mₑ": 0.37, "electron_masses_by_direction_mₑ": {"in the ab plane": 0.38, "along c": 0.36}, "electron_density_of_states_mass_mₑ": 0.98, "effective_density_of_conduction_states_at_300_K_per_cm3": 2.4e+19, "conduction_bottom_at": "zone-boundary point k = (0, 0.5, 1)", "distance_to_the_next_conduction_band_eV": 1.77, "hole_mass_mₑ": 0.86, "hole_masses_by_direction_mₑ": {"in the ab plane": 0.82, "along c": 0.95}, "hole_density_of_states_mass_mₑ": 1.3, "effective_density_of_valence_states_at_300_K_per_cm3": 3.8e+19, "valence_top_at": "Γ", "distance_to_the_next_valence_band_eV": 0.0}, "structure": {"cell": {"a": 4.402, "c": 21.583}, "sites": [["Sr", "3a", 0, 0, 0], ["La", "3a", 0, 0, 0.4933], ["As", "3a", 0, 0, 0.753], ["Se", "3a", 0, 0, 0.2456]], "relaxed_in": "r²SCAN+rVV10", "starting_structure": "a calculated one from the Alexandria database"}, "ground_state": {"method": "r²SCAN+rVV10", "program": "dft", "energy_above_hull_meV_per_atom": 65, "magnetic_order": "none"}, "notes_on_the_results": {"notes": ["Two bands meet at the valence top, to within 5 meV."]}, "run_times": {"this_property": ["r²SCAN+rVV10 single point with band energies, 6 runs (4 atoms, 108 k-points): from 8 s (bands at 58 k-points) to 20 s (bands at 320 k-points) on 4 vCPUs (AMD EPYC), summing to 92 s.", "BoltzTraP2, band interpolation and Boltzmann transport (4 atoms, 4 bands, 744 irreducible k-points): 37 s on 4 vCPUs (AMD EPYC).", "Together these used 8.6 vCPU-minutes."]}}